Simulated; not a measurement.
{"formula": "NaBaB9O15", "space_group": "R3c", "property": "spin–orbit splittings at the band edges", "method": {"name": "r²SCAN with spin–orbit coupling", "program": "dft", "known_error": "In our tests on 11 semiconductors with no atom heavier than tellurium, r²SCAN's split-off energies were typically 5% under the measured ones (in Carrier and Wei, arXiv:cond-mat/0403409), while its gaps are usually too narrow, and its spin splittings have had only one test against measurement (Sakano et al., arXiv:1205.3005)."}, "notes": ["The bands, and so the gap, were made self-consistent with spin–orbit coupling, with no atom moved.", "The remaining notes are on the crystal's structure and ground state.", "The gap in r²SCAN is typically 20 to 30% too narrow, by our tests."], "structure": {"cell": {"a": 11.117, "c": 17.438}, "sites": [["Na", "6a", 0, 0, -0.0001], ["Ba", "6a", 0, 0, 0.2202], ["B", "18b", 0.0557, 0.453, 0.0477], ["B", "18b", 0.1074, 0.3368, 0.7739], ["B", "18b", 0.1211, 0.3865, 0.1653], ["O", "18b", 0.0107, 0.256, 0.1598], ["O", "18b", 0.0837, 0.4078, 0.389], ["O", "18b", 0.0961, 0.5373, 0.9856], ["O", "18b", 0.1515, 0.4817, 0.1061], ["O", "18b", 0.2083, 0.434, 0.2265]], "relaxed_in": "r²SCAN", "starting_structure": "a calculated one from the Materials Project"}, "values": {"r²SCAN_gap_without_the_coupling_eV": 6.11, "r²SCAN_gap_with_the_coupling_eV": 6.11, "valence_top_at": "Γ", "conduction_bottom_at": "Γ", "valence_spin_splitting_meV": 0, "conduction_spin_splitting_meV": 0, "conduction_spin_splitting_coefficient_α_eV_Å": "under 0.05"}, "ground_state": {"method": "r²SCAN", "program": "dft", "energy_above_hull_meV_per_atom": 0, "magnetic_order": "none"}, "notes_on_the_results": {"notes": ["Without the coupling, neither edge is a threefold level that lies clear of the other bands, so no split-off energy is given.", "Spins at the valence edge: the band's two branches lie within 1 meV of each other. At Γ the level is fourfold, or nearly, so no one linear coefficient describes it.", "Spins at the conduction edge: the band's two branches lie within 1 meV of each other. Near Γ they have no splitting that is linear in k, or one with a coefficient under 0.05 eV Å."]}, "run_times": {"this_property": ["r²SCAN+SOC single point with band energies (52 atoms, 3×3×3 k-mesh, with a search for the band edges over many further k-points): 2.4 min on 16 vCPUs (AMD EPYC)."]}}